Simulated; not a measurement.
{"formula": "Ti2CrPd", "space_group": "P4/mmm", "property": "optical response and colour of a metal", "method": {"name": "r²SCAN", "program": "dft", "known_error": "In our tests on 21 metals, its reflectance near 633 nm missed the measured one by 4 percentage points in the median, but by 19 to 28 in copper, TiN and AuAl₂, and in an earlier test by 38 in VN."}, "notes": ["The spectrum is that of independent particles, without local fields or spin–orbit coupling. The free electrons' damping isn't calculated, but taken as 0.1 eV. The transitions between bands are smeared by 0.1 eV, and their lifetimes, which would smooth peaks and dips, are left out.", "A reflectance is a flat surface's at normal incidence, and the colour is that of its mirror reflection in daylight. They and ε are means over polarisations. The film is free-standing and has that mean ε, and the sunlight is AM1.5G. The sphere is far smaller than the wavelength, and a value for a range is a mean over photon energy. The dip is the lowest clear local minimum from 390 to 750 nm, and its place is only rough.", "These are the figures of the magnetic order that is given, and can change much with that order. The plasma energy and colour can be far off if the moments are false.", "The lowest plasmon is taken as the first energy at which ε₁ rises through zero with an ε₂ under 2, or under 5 if that zero is sharp. The strongest peak of energy loss can lie far higher. Over 8 eV ε₁ often grazes zero, so the plasmon can be many eV wide, and another zero could have counted. Its energy hasn't been tested against measurement.", "The remaining notes are on the crystal's structure and ground state.", "r²SCAN puts the magnetic metals Cr, Fe and Co too low in energy beside many of their compounds, so one that has been made can seem unstable, most of all where that element is among its competing phases.", "r²SCAN can give a metal moments that are too large, or that the real one lacks, and can choose the wrong order."], "structure": {"cell": {"a": 3.077, "c": 6.211}, "sites": [["Ti", "2g", 0, 0, 0.2321], ["Cr", "1c", 0.5, 0.5, 0], ["Pd", "1d", 0.5, 0.5, 0.5]], "relaxed_in": "r²SCAN", "starting_structure": "a calculated one from the Open Quantum Materials Database"}, "values": {"unscreened_plasma_energy_of_free_electrons_eV": 4.4, "least_unscreened_plasma_energy_over_polarisations_eV": 3.29, "polarisation_of_plasmon_and_onset": "across c", "lowest_plasmon_eV": 11.33, "interband_onset_eV": null, "reflectance_percent": {"450 nm": 54, "550 nm": 51, "633 nm": 54, "650 nm": 55}, "permittivity_at_633_nm": {"ε1": 1.1, "ε2": 21}, "dip_in_reflectance": {"wavelength_nm": 520, "reflectance_percent": 51}, "interband_ε2": {"0.5 eV": 53, "0.75 eV": 38, "1 eV": 35, "1.25 eV": 33, "1.5 eV": 29, "2 eV": 20, "3 eV": 21, "5 eV": 11}, "colour_CIELAB": {"L*": 77, "a*": 2, "b*": -1, "C*": 3}, "sunlight_absorbed_by_an_opaque_piece_percent": 41, "daylight_through_a_10_nm_film_percent": 21, "width_of_hyperbolic_range_eV": 0.0, "absorption_of_a_small_sphere_in_water_um2_per_um3": {"400 to 700 nm": 11, "700 to 1350 nm": 4.6}, "mean_interband_ε2_from_800_to_2500_nm": 36}, "ground_state": {"method": "r²SCAN", "program": "dft", "energy_above_hull_meV_per_atom": 31, "magnetic_order": "ferromagnetic"}, "notes_on_the_results": {"notes": ["The free electrons' plasma energy is 4.40 eV (4.9 across c and 3.3 along c). The plasmon is given for light polarised across c, where the crystal conducts best. That polarisation's ε₁ first rises through zero at 1.06 eV, but with an ε₂ of 34 that is too damped to count as a plasmon. The lowest zero that is sharp, or has little loss, is the plasmon at 11.33 eV.", "For light polarised across c, the ε₂ of the transitions between bands is already over 1 at 0.3 eV, the lowest energy that is looked at, so no onset is given. A clear window, in which it stays under 1 just above the plasmon, is looked for only where the plasmon lies under 5 eV.", "At 633 nm, by axis, ε is −0.66 + 21i across c and 4.8 + 20i along c. Depending on the polarisation, it reflects 55% across c and 50% along c, a contrast of 5 points.", "The absorption of a small sphere of it in water has no strong, clear peak between 0.5 and 5 eV, but rises to 45 μm² per μm³ by 5 eV. The sphere's plasmon needs ε₁ near −3.5 and a small ε₂.", "From 1.53 eV to 1.99 eV, ε₁ is negative for one polarisation and positive for another, and that is the widest of several such stretches. But to count as hyperbolic it has to be larger in size than ε₂ in both, and no such range is 0.05 eV wide. Within that stretch it comes nearest at 1.84 eV, where ε is −2.0 + 24i across c and 2.8 + 22i along c."]}, "run_times": {"this_property": ["r²SCAN single point with independent-particle optics (4 atoms, 3,600 k-points, 1,800-point k-mesh for the optics, 69 bands, k·p interpolation between the k-points, spin-polarised): 2.0 min on 4 vCPUs (AMD EPYC)."]}}